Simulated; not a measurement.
{"formula": "Ag3NbTe2S2", "space_group": "Cmm2", "property": "electric field gradients and quadrupole couplings", "method": {"name": "r²SCAN+rVV10", "program": "dft", "known_error": "In our tests on 74 crystals, 83 quadrupole couplings of various elements lay typically 10% from the measured ones, and within 25% four times in five, though small ones can be far off."}, "notes": ["The gradients are for atoms at rest. Vzz is the tensor's principal value of largest size. A coupling is the size of eQVzz/h, for the isotope's tabulated quadrupole moment Q (Stone, IAEA, INDC(NDS)-0833, 2021). A site's number counts its element's sites in the structure's order.", "Spin–orbit coupling is left out, which can move the gradients at and beside Te. In our tests it moved some heavy elements' by next to nothing, and Bi's in Bi₂Se₃ by over half.", "The remaining notes are on the crystal's structure and ground state.", "r²SCAN+rVV10 puts Cu's and Ag's filled d levels too high, so such a compound's gap is typically 0.6 to 1.1 eV too narrow, and can close."], "structure": {"cell": {"a": 8.4, "b": 9.036, "c": 6.126}, "sites": [["Ag", "2a", 0, 0, 0], ["Ag", "4c", 0.25, 0.25, 0.4954], ["Nb", "2a", 0, 0, 0.4981], ["Te", "4d", 0.267, 0, 0.7504], ["S", "4e", 0, 0.2091, 0.2779]], "relaxed_in": "r²SCAN+rVV10", "starting_structure": "a calculated one from the Open Quantum Materials Database"}, "values": {"sites": {"Ag1": {"Vzz_1e21_V_per_m2": -4.09, "asymmetry": 0.48}, "Ag2": {"Vzz_1e21_V_per_m2": -4.32, "asymmetry": 0.09}, "Nb": {"Vzz_1e21_V_per_m2": 2.83, "asymmetry": 0.55, "Vzz_axis": "along a", "isotope": "93Nb", "quadrupole_coupling_size_MHz": 21.9, "highest_NQR_line_MHz": 3.55}, "Te": {"Vzz_1e21_V_per_m2": 1.72, "asymmetry": 0.66}, "S": {"Vzz_1e21_V_per_m2": -4.01, "asymmetry": 0.15, "isotope": "33S", "quadrupole_coupling_size_MHz": 6.73, "highest_NQR_line_MHz": 3.38}}}, "ground_state": {"method": "r²SCAN+rVV10", "program": "dft", "energy_above_hull_meV_per_atom": 137, "magnetic_order": "none"}, "notes_on_the_results": {"notes": ["By Löwdin's projections, Nb's d orbitals hold 4.16 electrons, and dxy + dx²−y² − (dxz + dyz)/2 − dz² is −0.07, with z along the axis of Vzz. These counts move charge from anions to cations, so they compare only between sites with like neighbours, and to about 0.03 electron. A positive imbalance makes Vzz more positive, but uneven p orbitals, which aren't counted, often outweigh it."]}, "run_times": {"this_property": ["r²SCAN+rVV10 single point with electric field gradients (8 atoms, 144 k-points): 25 s on 4 vCPUs (AMD EPYC).", "r²SCAN+rVV10 single point (8 atoms, 144 k-points): 28 s on 4 vCPUs (AMD EPYC).", "Together these used 3.5 vCPU-minutes."]}}